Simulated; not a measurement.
{"formula": "MgCd4Te5", "space_group": "R3m", "property": "Seebeck coefficient against doping and temperature", "of": {"carriers": "holes"}, "method": {"name": "Boltzmann equation at a constant relaxation time, on HSE06's bands with spin–orbit coupling, as our own script fitted them to its levels and r²SCAN's", "program": "The DFT code and BoltzTraP2 26.3.1", "known_error": "In our only tests with gaps over 1 eV in r²SCAN, on three oxides and TiCoSb, whose gaps reach 2.2 eV, it fell short of all 14 measured coefficients, typically by a third. Our checks add no k-points between the lines that a note describes, so a value can occasionally be off by several times what they show, above all where many bands cross near an edge, as in a supercell."}, "notes": ["Each mass is that of one parabolic band with as many holes and the same conductivity or Seebeck coefficient.", "The values without an axis are for grains of all orientations side by side.", "While one sign of carrier conducts, the coefficient depends on how the relaxation time changes with energy, and not on its length. The second set of values has scattering in proportion to the density of states, which in doped crystals missed measurements by more, nearly always falling short, and sometimes had the wrong sign.", "Doping only moves the Fermi level in the static crystal's bands, which is crude at 10²¹ per cm³. Phonon drag and polarons are left out, and whether the crystal can be so doped or so heated isn't calculated.", "The remaining notes are on the crystal's structure and ground state.", "The gap in r²SCAN+rVV10 is typically 20 to 30% too narrow, by our tests.", "With spin–orbit coupling a gap in r²SCAN+rVV10 is usually too narrow, so it needn't be nearer the real one than the gap without."], "structure": {"cell": {"a": 4.601, "c": 56.287}, "sites": [["Mg", "3a", 0, 0, 0], ["Cd", "3a", 0, 0, 0.1998], ["Cd", "3a", 0, 0, 0.3991], ["Cd", "3a", 0, 0, 0.6001], ["Cd", "3a", 0, 0, 0.7995], ["Te", "3a", 0, 0, 0.1496], ["Te", "3a", 0, 0, 0.3488], ["Te", "3a", 0, 0, 0.5499], ["Te", "3a", 0, 0, 0.7493], ["Te", "3a", 0, 0, 0.9504]], "relaxed_in": "r²SCAN+rVV10", "starting_structure": "a calculated one from the Alexandria database"}, "values": {"net_doping_per_cm3": [1e+18, 1e+19, 1e+20, 1e+21], "seebeck_coefficient_microvolt_per_K": {"300 K": [436, 246, 95, 29], "600 K": [541, 345, 167, 58], "900 K": [605, 408, 221, 86]}, "seebeck_coefficient_with_scattering_by_density_of_states_microvolt_per_K": {"300 K": [365, 182, 59, 9], "600 K": [474, 279, 109, 20], "900 K": [533, 337, 154, 33]}, "seebeck_coefficient_by_axis_microvolt_per_K": {"a": {"300 K": [427, 237, 89, 28], "600 K": [534, 338, 164, 57], "900 K": [601, 404, 219, 86]}, "c": {"300 K": [523, 327, 120, 32], "600 K": [580, 381, 180, null], "900 K": [623, 425, 229, null]}}, "conductivity_over_relaxation_time_1e18_per_ohm_m_s": {"300 K": [0.05, 0.48, 4.0, 28], "600 K": [0.041, 0.41, 3.7, 27], "900 K": [0.036, 0.36, 3.4, 27]}, "conductivity_over_relaxation_time_by_axis_1e18_per_ohm_m_s": {"a": {"300 K": [0.069, 0.65, 5.0, 34], "600 K": [0.053, 0.52, 4.6, 33], "900 K": [0.045, 0.45, 4.2, 32]}, "c": {"300 K": [0.013, 0.14, 2.2, 16], "600 K": [0.018, 0.18, 2.0, null], "900 K": [0.018, 0.18, 1.8, null]}}, "undoped_seebeck_coefficient_microvolt_per_K": {"900 K": -594}, "undoped_seebeck_coefficient_with_scattering_by_density_of_states_microvolt_per_K": {"900 K": -840}, "undoped_seebeck_coefficient_by_axis_microvolt_per_K": {"a": {"900 K": -542}, "c": {"900 K": -725}}, "undoped_conductivity_over_relaxation_time_1e18_per_ohm_m_s": {"900 K": 0.00035}, "undoped_conductivity_over_relaxation_time_by_axis_1e18_per_ohm_m_s": {"a": {"900 K": 0.00037}, "c": {"900 K": 0.0003}}, "undoped_carriers_of_each_sign_per_cm3": {"900 K": 1500000000000000.0}, "fermi_level_below_the_valence_band_top_eV": {"300 K": [-0.07, 0.0, 0.1, 0.38], "600 K": [-0.2, -0.07, 0.07, 0.37], "900 K": [-0.35, -0.17, 0.03, 0.36]}, "conductivity_mass_in_electron_masses": {"300 K": [0.56, 0.59, 0.7, 1.0], "600 K": [0.69, 0.69, 0.76, 1.0], "900 K": [0.78, 0.78, 0.83, 1.1]}, "seebeck_mass_in_electron_masses": {"300 K": [0.64, 0.66, 0.73, 0.95], "600 K": [0.72, 0.73, 0.77, 0.98], "900 K": [0.79, 0.79, 0.83, 1.0]}, "highest_power_factor_over_relaxation_time_1e10_W_per_m_K2_s": {"300 K": 3.9, "600 K": 11, "900 K": 21}, "doping_at_that_power_factor_per_cm3": {"300 K": 5e+19, "600 K": 4e+20, "900 K": 5e+20}, "seebeck_coefficient_at_that_power_factor_microvolt_per_K": {"300 K": 132, "600 K": 92, "900 K": 119}, "with_a_coefficient_of_at_least_100_microvolt_per_K": {"highest_power_factor_over_relaxation_time_1e10_W_per_m_K2_s": {"600 K": 11}, "doping_at_that_power_factor_per_cm3": {"600 K": 3e+20}, "seebeck_coefficient_at_that_power_factor_microvolt_per_K": {"600 K": 100}}, "gap_of_these_bands_eV": 1.5}, "ground_state": {"method": "r²SCAN+rVV10", "program": "dft", "energy_above_hull_meV_per_atom": 1, "magnetic_order": "none"}, "notes_on_the_results": {"notes": ["The bands are r²SCAN's, corrected by a fit to HSE06's own levels at 34 k-points. Near the edges the fit misses a point that is left out of it by about 1 meV, on average.", "The bands have a gap of 1.50 eV, against a gap of 1.18 eV in r²SCAN with spin–orbit coupling.", "The sums count the calculated bands' states within 1.2 eV of the band edges, with BoltzTraP2's limit on the Fermi function's argument (fd._FD_XMAX) set to 60. For the second set, our script finds the mean squared velocity at each energy in bins of 0.005 meV, on up to eight randomly shifted k-meshes.", "BoltzTraP2 interpolated the bands from 179 k-points that symmetry leaves distinct, and misses further points near the edges by about 1 meV. The crystal's lattice planes lie up to 18.8 Å apart, so each k-point near a band edge was put on a line of 16 across the zone, at right angles to those planes. As a check, the sums were repeated with lines of half as many, and with a Fourier series that is smoother from one line to the next, each time with other random shifts. That changes the given tables of Seebeck coefficients and conductivities by 5% or less, with a coefficient's size taken as at least 86 μV/K and at most 500. Any that it changes by over 5%, or doesn't give, is null, as is an axis's coefficient wherever its conductivity is. So is any mass or power factor that rests on one, or itself changes by over 10%, or whose best doping isn't settled.", "The undoped values hang on the gap, and the coefficient above all on the assumption that electrons and holes have the same relaxation time. At 900 K they hold only for a perfect crystal, since a real one's defects can outnumber so few carriers. At 300 and 600 K so few carriers cross the gap that they aren't given.", "The highest power factor is sought among the dopings of 10¹⁷ to 10²¹ per cm³ that give the coefficient the carriers' own sign, and leave the Fermi level within 0.5 eV of the gap. At 600 K its coefficient is under 100 μV/K in size, so the carriers' own conduction of heat would leave a poor thermoelectric."]}, "run_times": {"this_property": ["r²SCAN single point, 2 runs (10 atoms): 10 s (25 k-points) and 19 s (128 k-points) on 4 vCPUs (AMD EPYC).", "r²SCAN single point with band energies, 2 runs (10 atoms, 25 k-points): 15 s (bands at 7 k-points) and 26 s (bands at 35 k-points) on 4 vCPUs (AMD EPYC).", "r²SCAN+SOC single point with band energies, 6 runs (10 atoms, 25 k-points): from 17 s (bands at 8 k-points) to 2.1 min (bands at 69 k-points) on 16 vCPUs, summing to 5.8 min.", "r²SCAN+SOC single point with band energies (10 atoms, 25 k-points, bands at 4 k-points): 27 s on 4 vCPUs (AMD EPYC).", "Gaussian-process model of a hybrid's correction to the bands, 3 runs: 1 to 2 s each on 4 vCPUs (AMD EPYC), summing to 4 s.", "HSE06+SOC single point with band energies, 4 runs (10 atoms, 16 k-points, light settings): from 2.1 min (bands at 6 k-points) to 5.7 min (bands at 9 k-points) on 32 vCPUs (AMD EPYC), summing to 13 min.", "BoltzTraP2, band interpolation and Boltzmann transport, 3 runs (10 atoms, 28 bands): from 49 s (179 irreducible k-points) to 59 s (107 irreducible k-points) on 4 vCPUs (AMD EPYC), summing to 2.6 min.", "Together these used 8.6 vCPU-hours."]}}